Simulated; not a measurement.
{"formula": "Y4Pt5Zn", "space_group": "C2/m", "property": "optical response and colour of a metal", "method": {"name": "r²SCAN", "program": "dft", "known_error": "In our tests on 21 metals, its reflectance near 633 nm missed the measured one by 4 percentage points in the median, but by 19 to 28 in copper, TiN and AuAl₂, and in an earlier test by 38 in VN."}, "notes": ["The spectrum is that of independent particles, without local fields or spin–orbit coupling. The free electrons' damping isn't calculated, but taken as 0.1 eV. The transitions between bands are smeared by 0.1 eV, and their lifetimes, which would smooth peaks and dips, are left out.", "A reflectance is a flat surface's at normal incidence, and the colour is that of its mirror reflection in daylight. They and ε are means over polarisations. The film is free-standing and has that mean ε, and the sunlight is AM1.5G. The sphere is far smaller than the wavelength, and a value for a range is a mean over photon energy. The dip is the lowest clear local minimum from 390 to 750 nm, and its place is only rough.", "The lowest plasmon is taken as the first energy at which ε₁ rises through zero with an ε₂ under 2, or under 5 if that zero is sharp. The strongest peak of energy loss can lie far higher. Over 8 eV ε₁ often grazes zero, so the plasmon can be many eV wide, and another zero could have counted. Its energy hasn't been tested against measurement."], "structure": {"cell": {"a": 17.177, "b": 4.333, "c": 5.59, "beta": 101.08}, "sites": [["Y", "4i", 0.1724, 0, 0.8179], ["Y", "4i", 0.3898, 0, 0.7341], ["Pt", "2a", 0, 0, 0], ["Pt", "4i", 0.2307, 0, 0.3375], ["Pt", "4i", 0.4408, 0, 0.266], ["Zn", "2c", 0, 0, 0.5]], "relaxed_in": "r²SCAN", "starting_structure": "a guess, made by putting other elements into another crystal's structure, and relaxing or resizing it with learned potentials"}, "values": {"unscreened_plasma_energy_of_free_electrons_eV": 3.43, "least_unscreened_plasma_energy_over_polarisations_eV": 2.66, "polarisation_of_plasmon_and_onset": "in the direction in which the crystal conducts best", "lowest_plasmon_eV": 12.81, "interband_onset_eV": null, "reflectance_percent": {"450 nm": 50, "550 nm": 46, "633 nm": 48, "650 nm": 50}, "permittivity_at_633_nm": {"ε1": -0.65, "ε2": 13}, "dip_in_reflectance": {"wavelength_nm": 580, "reflectance_percent": 45}, "interband_ε2": {"0.5 eV": 84, "0.75 eV": 56, "1 eV": 36, "1.25 eV": 26, "1.5 eV": 21, "2 eV": 13, "3 eV": 13, "5 eV": 7.3}, "plasmonic_quality_−ε1/ε2_at_633_nm": 0.05, "colour_CIELAB": {"L*": 74, "a*": 1, "b*": -3, "C*": 3}, "sunlight_absorbed_by_an_opaque_piece_percent": 42, "daylight_through_a_10_nm_film_percent": 30, "width_of_hyperbolic_range_eV": 0.0, "absorption_of_a_small_sphere_in_water_um2_per_um3": {"400 to 700 nm": 17, "700 to 1350 nm": 6.2}, "mean_interband_ε2_from_800_to_2500_nm": 42}, "ground_state": {"method": "r²SCAN", "program": "dft", "energy_above_hull_meV_per_atom": 7, "magnetic_order": "none"}, "notes_on_the_results": {"notes": ["The free electrons' plasma energy is 3.43 eV (3.9 along b, 3.6 at 9° from c and 2.7 nearly perpendicular to the bc plane). The plasmon is given for light polarised in the direction in which the crystal conducts best. That polarisation's ε₁ first rises through zero at 1.97 eV, but with an ε₂ of 16 that is too damped to count as a plasmon. The lowest zero that is sharp, or has little loss, is the plasmon at 12.81 eV.", "For light polarised in the direction in which the crystal conducts best, the ε₂ of the transitions between bands is already over 1 at 0.3 eV, the lowest energy that is looked at, so no onset is given. A clear window, in which it stays under 1 just above the plasmon, is looked for only where the plasmon lies under 5 eV.", "At 633 nm, by axis, ε is −2.6 + 13i at 20° from a, −0.19 + 16i along b and 0.83 + 12i at 31° from c. Depending on the polarisation, the reflectance runs from 44 to 50%, a contrast of 6 points.", "The absorption of a small sphere of it in water has no strong, clear peak between 0.5 and 5 eV, but rises to 66 μm² per μm³ by 5 eV. The sphere's plasmon needs ε₁ near −3.5 and a small ε₂.", "From 2.36 eV to 3.88 eV, ε₁ is negative for one polarisation and positive for another, and that is the widest of several such stretches. But to count as hyperbolic it has to be larger in size than ε₂ in both, and no such range is 0.05 eV wide. Within that stretch it comes nearest at 2.68 eV, where ε is −3.8 + 16i along b and 3.5 + 12i at 3° from a."]}, "run_times": {"this_property": ["r²SCAN single point with independent-particle optics (10 atoms, 288 k-points, 179 bands, k·p interpolation between the k-points): 3.5 min on 4 vCPUs (AMD EPYC)."]}}